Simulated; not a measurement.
{"formula": "C21H15FO", "space_group": "C2", "property": "orbital make-up of the electronic states", "method": {"name": "r²SCAN+rVV10, with Löwdin's projections of the states", "program": "our DFT code", "known_error": "In our tests on 61 crystals, our DFT code and VASP agreed within 0.05 eV on a centre and 1 point on a share nine times in ten, but another choice of orbitals often changes a share by 10 to 60% of itself, and typically moves a centre by 0.1 eV, or by 0.3 for an early metal's d and 0.7 for a metal's p."}, "notes": ["Our DFT code projects the states on free atoms' orbitals, made orthogonal by Löwdin's method, and our own script averages over energy, so counts and shares are approximate.", "A shell's centre is the mean energy of the middle 80% of its filled states, over all its element's atoms, and its marks are the means around their 10% and 90% points. Its count includes its share of the bonds, so a formally empty shell has one too.", "Energies are from the valence-band top, and states are counted down to −12 eV. A shell may have gaps between its marks, so its centre is a mean and needn't be a level. Weight in a distant band can pull a mark far out, and the centre too.", "The shares of the highest filled and the lowest empty state are means over any states that are degenerate with them. Those within 0.3 eV can differ, since a flatter band nearby can outweigh that state.", "The rest of the states lies in shells that aren't named, such as most elements' outer s, or in no orbital, as between the atoms.", "The remaining notes are on the crystal's structure and ground state.", "In a crystal of molecules, the gap in r²SCAN+rVV10 was typically 35 to 45% narrower than by G₀W₀ in our tests."], "caution": "Some of these results are doubtful; see the notes after them.", "values": {"filled_shells": {"C 2p": {"electrons_per_atom": 2.8, "centre_eV": -5.0, "lower_mark_eV": -9.7, "upper_mark_eV": -1.3}, "H 1s": {"electrons_per_atom": 0.7, "centre_eV": -6.12, "lower_mark_eV": -10.0, "upper_mark_eV": -3.3}, "O 2p": {"electrons_per_atom": 4.7, "centre_eV": -4.74, "lower_mark_eV": -9.0, "upper_mark_eV": -1.8}, "F 2p": {"electrons_per_atom": 5.2, "centre_eV": -6.32, "lower_mark_eV": -9.5, "upper_mark_eV": -3.6}}, "shares_within_0.3_eV_of_the_valence_band_top_percent": {"C 2p": 95, "F 2p": 2, "O 2p": 1, "the rest": 1}, "shares_within_0.3_eV_of_the_conduction_band_bottom_percent": {"C 2p": 91, "H 1s": 3, "O 2p": 1, "F 2p": 1, "the rest": 4}, "shares_of_the_highest_filled_state_percent": {"C 2p": 96, "F 2p": 2, "the rest": 1}, "shares_of_the_lowest_empty_state_percent": {"C 2p": 89, "H 1s": 4, "F 2p": 1, "O 2p": 1, "the rest": 5}}, "structure": {"cell": {"a": 27.5, "b": 5.202, "c": 10.883, "beta": 109.72}, "sites": [["C", "4c", 0.0427, -0.0208, 0.2211], ["C", "4c", 0.0505, 0.3936, 0.6639], ["C", "4c", 0.0505, 0.4843, 0.784], ["C", "4c", 0.0569, 0.8938, 0.35], ["C", "4c", 0.0766, 0.1302, 0.1834], ["C", "4c", 0.0789, 0.7033, 0.8376], ["C", "4c", 0.0781, 0.5223, 0.5969], ["C", "4c", 0.1055, 0.9585, 0.4365], ["C", "4c", 0.1067, 0.8316, 0.7714], ["C", "4c", 0.1065, 0.744, 0.6494], ["C", "4c", 0.1245, 0.2067, 0.2683], ["C", "4c", 0.1324, 0.8913, 0.5744], ["C", "4c", 0.1379, 0.1176, 0.3946], ["C", "4c", 0.1806, 1, 0.6153], ["C", "4c", 0.1862, 0.1704, 0.5072], ["C", "4c", 0.1875, 0.4095, 0.0406], ["C", "4c", 0.1927, 0.6249, 0.1196], ["C", "4c", 0.2241, 0.9709, 0.7361], ["C", "4c", 0.2264, 0.2253, 0.0729], ["C", "4c", 0.2301, 0.7547, 0.8172], ["C", "4c", 0.2361, 0.6549, 0.23], ["H", "4c", 0.0056, 0.9297, 0.1502], ["H", "4c", 0.0285, 0.3855, 0.8355], ["H", "4c", 0.03, 0.777, 0.3794], ["H", "4c", 0.0289, 0.2215, 0.6224], ["H", "4c", 0.0792, 0.7745, 0.9316], ["H", "4c", 0.078, 0.4495, 0.5034], ["H", "4c", 0.1283, 1.0038, 0.8124], ["H", "4c", 0.1498, 0.3275, 0.2355], ["H", "4c", 0.1534, 0.3857, 0.955], ["H", "4c", 0.1629, 0.7714, 0.0961], ["H", "4c", 0.1859, 0.3729, 0.5369], ["H", "4c", 0.2007, 0.6063, 0.7929], ["H", "4c", 0.2229, 0.0568, 0.0122], ["H", "4c", 0.2389, 0.8245, 0.2896], ["H", "4c", 0.2497, 0.2904, 0.4861], ["O", "4c", 0.232, 0.1251, 0.4773], ["F", "4c", 0.0623, 0.2081, 0.0574]], "relaxed_in": "r²SCAN+rVV10", "starting_structure": "a measured one from the Crystallography Open Database"}, "ground_state": {"method": "r²SCAN+rVV10", "program": "our DFT code", "energy_above_hull_meV_per_atom": 203, "magnetic_order": "none"}, "notes_on_the_results": {"notes": ["What a shell has below the lowest energy that is counted, as in the 2s bands of N, O and F, is left out, so its count can be short. That limit may run through a band here, so the marks and centres of H 1s may depend on it.", "The remaining notes are on the crystal's structure and ground state.", "Its volume ends 6% smaller than in the measured structure from which it began. The calculation leaves out thermal and zero-point expansion."]}, "run_times": {"this_property": ["Our DFT code, r²SCAN+rVV10 single point with density of states (76 atoms, 75 k-points, 726-point k-mesh for the density of states): 23 min on 16 vCPUs (Intel Xeon)."]}}